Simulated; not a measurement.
{"formula": "Zr2Mo", "space_group": "C2/m", "property": "magnetic ground state among collinear orders", "method": {"name": "r²SCAN", "program": "dft", "known_error": "On metals with no moment on V to Ni or in an f shell in our tests, it told rightly whether a magnet has a net moment or is an antiferromagnet in 4 of 7, gave moments to 7 of 18 that have no magnetic order, and made weak magnets' moments several times too large. Its competing phases and elements may have used any of our builds. Put on one zero, their energies agreed within 0.13 meV per atom in nine of ten, but about one magnetic run in fifty ended in another state."}, "notes": ["The moments are spins alone, and a site's is that within a sphere whose radius is about 0.4 of its atom's shortest bond.", "The polarisation is averaged over about 0.1 eV."], "caution": "Some of these results are doubtful; see the notes after them.", "structure": {"cell": {"a": 4.792, "b": 4.804, "c": 5.762, "beta": 112.27}, "sites": [["Zr", "4i", 0.3457, 0, 0.7066], ["Mo", "2a", 0, 0, 0]], "relaxed_in": "r²SCAN", "starting_structure": "a calculated one from the Alexandria database"}, "values": {"magnetic_order": "ferromagnetic", "kind_of_order_is_decided_in_this_method": true, "net_moment_μB_per_formula_unit": 0.8, "magnetisation_T": 0.15, "site_moments_μB": {"Zr": 0.2, "Mo": -0.04}, "spin_polarisation_at_fermi_level_percent": 5, "list_of_orders": [{"order": "parallel spins", "energy_meV_per_magnetic_atom": 0}, {"order": "spins opposed in all of the Zr–Zr pairs at 3.14 Å", "energy_meV_per_magnetic_atom": 7.4}, {"order": "no moments", "energy_meV_per_magnetic_atom": 12.4}]}, "ground_state": {"method": "r²SCAN", "program": "dft", "energy_above_hull_meV_per_atom": 101}, "notes_on_the_results": {"notes": ["By their coarse meshes of k-points, the list's energies can be several meV off.", "DFT often gives a metal weak moments that the real one lacks, so this one's may not be real.", "This is the lowest state found from 14 collinear starts. The list's distances and energies, per Zr, are from rougher runs with fewer k-points, on the structure relaxed from parallel spins. With the two compared states relaxed and with the full k-points, the best other state lies 6.1 meV per Zr higher."]}}